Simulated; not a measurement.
{"formula": "Sc6Sn2CO", "space_group": "Fm-3m", "property": "optical response and colour of a metal", "method": {"name": "r²SCAN", "program": "dft", "known_error": "In our tests on 21 metals, its reflectance near 633 nm missed the measured one by 4 percentage points in the median, but by 19 to 28 in copper, TiN and AuAl₂, and in an earlier test by 38 in VN."}, "notes": ["The spectrum is that of independent particles, without local fields or spin–orbit coupling. The free electrons' damping isn't calculated, but taken as 0.1 eV. The transitions between bands are smeared by 0.1 eV, and their lifetimes, which would smooth peaks and dips, are left out.", "A reflectance is a flat surface's at normal incidence, and the colour is that of its mirror reflection in daylight. They and ε are means over polarisations. The film is free-standing and has that mean ε, and the sunlight is AM1.5G. The sphere is far smaller than the wavelength, and a value for a range is a mean over photon energy. The dip is the lowest clear local minimum from 390 to 750 nm, and its place is only rough.", "The lowest plasmon is taken as the first energy at which ε₁ rises through zero with an ε₂ under 2, or under 5 if that zero is sharp. The strongest peak of energy loss can lie far higher. Over 8 eV ε₁ often grazes zero, so the plasmon can be many eV wide, and another zero could have counted. Its energy hasn't been tested against measurement."], "structure": {"cell": {"a": 8.955}, "sites": [["Sc", "24e", 0.2481, 0, 0], ["Sn", "8c", 0.25, 0.25, 0.25], ["C", "4a", 0, 0, 0], ["O", "4b", 0.5, 0.5, 0.5]], "relaxed_in": "r²SCAN", "starting_structure": "a calculated one from the Alexandria database"}, "values": {"unscreened_plasma_energy_of_free_electrons_eV": 2.6, "lowest_plasmon_eV": 14.67, "interband_onset_eV": null, "reflectance_percent": {"450 nm": 37, "550 nm": 34, "633 nm": 34, "650 nm": 39}, "permittivity_at_633_nm": {"ε1": 1.6, "ε2": 7.6}, "dip_in_reflectance": {"wavelength_nm": 600, "reflectance_percent": 30}, "interband_ε2": {"0.5 eV": 7.8, "0.75 eV": 16, "1 eV": 27, "1.25 eV": 19, "1.5 eV": 15, "2 eV": 7.1, "3 eV": 16, "5 eV": 9.1}, "colour_CIELAB": {"L*": 64, "a*": 0, "b*": -6, "C*": 6}, "sunlight_absorbed_by_an_opaque_piece_percent": 54, "daylight_through_a_10_nm_film_percent": 45, "absorption_of_a_small_sphere_in_water_um2_per_um3": {"400 to 700 nm": 13, "700 to 1350 nm": 7.8}, "mean_interband_ε2_from_800_to_2500_nm": 17}, "ground_state": {"method": "r²SCAN", "program": "dft", "energy_above_hull_meV_per_atom": 17, "magnetic_order": "none"}, "notes_on_the_results": {"notes": ["The mean ε₁ first rises through zero at 0.66 eV, but with an ε₂ of 9.9 that is too damped to count as a plasmon. The lowest zero that is sharp, or has little loss, is the plasmon at 14.67 eV.", "Up to 8 eV, the mean ε₂ of the transitions between bands has local peaks of 28 at 1.0 eV and 18 at 3.2 eV. It is already over 1 at 0.3 eV, the lowest energy that is looked at, so no onset is given. A clear window, in which it stays under 1 just above the plasmon, is looked for only where the plasmon lies under 5 eV.", "Between 0.5 and 5 eV, a small sphere of it in water absorbs with its most prominent peak at 1.92 eV, where its cross-section for each volume is 20 μm² per μm³ and ε is 0.66 + 8.3i. By 5 eV that cross-section has risen further, to 53. The sphere's plasmon needs ε₁ near −3.5 and a small ε₂."]}, "run_times": {"this_property": ["r²SCAN single point with independent-particle optics (10 atoms, 7×7×7 k-mesh, 83 empty bands): 5.9 min on 4 vCPUs (AMD EPYC)."]}}